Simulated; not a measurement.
{"material": "amorphous Ti₀.₈Ta₀.₂O₂.₁ on 4H-SiC", "family": "amorphous insulators on GaN and silicon carbide", "design": {"channel": "4H-SiC", "host": "Ti", "guest": "Ta", "share": 0.2, "nitrogen": 0}, "what": "one periodic stack of amorphous Ti₀.₈Ta₀.₂O₂.₁ and 4H-SiC(0001), with two interfaces", "formula": "Ta6Ti24C120H24O75Si120", "method": "Quenched from the melt with the learned potential PET-MAD, and partly relaxed in r²SCAN with the channel's inner planes held. The barriers use this stack's line-up, HSE06 edges for the channel, and dielectric-dependent PBE0 edges for the vibrating glass. The channel is two mirrored halves, whose backs are capped with hydrogen and face each other across a gap.", "check_against_measurements": {"summary": "Barriers for holes were compared with 18 photoemission values from three groups, mostly of simple oxides on GaN. A change of insulator within one group's values was 0.63 eV off, against 1.03 eV for predicting no change, but among the metal oxides alone it was hardly better than predicting no change. Barriers for electrons failed the same check (1.6 eV off, no better than no change), and oxynitrides, the interface's own dipole and the other properties are unchecked.", "properties": {"barrier for holes": {"bar": "missed, with an error in a change of 0.63 eV, where 0.5 was allowed and predicting no change gives 1.03", "least_change_taken_as_resolved": "0.65 eV"}}, "failed": {"barrier for electrons": "an error in a change of 1.63 eV, against a bar of 0.50 and 1.60 for predicting no change"}}, "known_limit": "Against 12 measured cases on GaN and SiC, ten of this method's conduction edges were within about 0.8 eV, as often high as low. MgO's was about 3 eV too low, and that of an oxide of Al and Ti 1.5 eV too high. So a change in the barrier for electrons between insulators was no better than predicting none.", "caveats": ["By our own rule, a cell is partly crystallised if its cations' strongest Bragg peak is over half a perfect crystal's. Glassy ones have 0.15 to 0.4 of it, and some lie between.", "The hybrid's gaps of these glasses can miss those of real films by about 2 eV either way. Silica's is 9.9 eV against a measured 8.9 (Afanas'ev and Stesmans, 2000), and MgO's barriers on GaN are 2.3 eV for holes and 0.1 for electrons, against a measured 1.2 and 2.8 (Supardan and colleagues, 2019)."], "quench_ps": 13.8, "partly_crystallised": false, "strongest_bragg_peak_of_the_cations": 0.266, "barriers_ev": {"electrons": -0.464, "holes": 2.193}, "r2scan_gap_at_one_k_point_ev": 1.642, "largest_force_left_ev_angstrom": 0.053, "structure_from_learned_potential": {"lattice_angstrom": [[9.228, 5.328, 0.0], [-9.228, 5.328, 0.0], [0.0, 0.0, 45.047]], "sites_fractional": [["Si", 0.0029, 0.5066, 0.6079], ["Si", 0.162, 0.842, 0.6088], ["Si", 0.9974, 0.0056, 0.6079], ["Si", 0.1671, 0.3379, 0.6073], ["Si", 0.3314, 0.6722, 0.6093], ["Si", 0.3315, 0.1728, 0.6065], ["Si", 0.4989, 0.5017, 0.6078], ["Si", 0.6581, 0.8329, 0.6101], ["Si", 0.4972, 0.0055, 0.608], ["Si", 0.6647, 0.338, 0.6091], ["Si", 0.8302, 0.6678, 0.6082], ["Si", 0.8365, 0.1726, 0.6093], ["C", 0.1675, 0.6752, 0.5948], ["C", 0.3308, 0.0047, 0.5939], ["C", 0.1647, 0.1704, 0.5932], ["C", 0.3338, 0.5058, 0.5946], ["C", 0.4965, 0.8374, 0.5948], ["C", 0.5, 0.3369, 0.5934], ["C", 0.6644, 0.6695, 0.5947], ["C", 0.8278, 0.0009, 0.5955], ["C", 0.6679, 0.1718, 0.5955], ["C", 0.8327, 0.5019, 0.5948], ["C", 0.9947, 0.8363, 0.5943], ["C", 0.0009, 0.3381, 0.594], ["Si", 0.1672, 0.6686, 0.5528], ["Si", 0.3327, 0.0003, 0.5523], ["Si", 0.1662, 0.1672, 0.552], ["Si", 0.3335, 0.5012, 0.5526], ["Si", 0.4993, 0.8339, 0.5528], ["Si", 0.5002, 0.3339, 0.5521], ["Si", 0.6663, 0.6674, 0.5527], ["Si", 0.8318, 0.9997, 0.5531], ["Si", 0.6672, 0.1678, 0.553], ["Si", 0.833, 0.5, 0.5527], ["Si", 0.9989, 0.8336, 0.5526], ["Si", 1.0, 0.3339, 0.5524], ["C", 0.1667, 0.5, 0.5386], ["C", 0.3333, 0.8333, 0.5386], ["C", 0.1667, 1.0, 0.5386], ["C", 0.3333, 0.3333, 0.5386], ["C", 0.5, 0.6667, 0.5386], ["C", 0.5, 0.1667, 0.5386], ["C", 0.6667, 0.5, 0.5386], ["C", 0.8333, 0.8333, 0.5386], ["C", 0.6667, 1.0, 0.5386], ["C", 0.8333, 0.3333, 0.5386], ["C", 0.0, 0.6667, 0.5386], ["C", 0.0, 0.1667, 0.5386], ["Si", 0.1667, 0.5, 0.4966], ["Si", 0.3333, 0.8333, 0.4966], ["Si", 0.1667, 1.0, 0.4966], ["Si", 0.3333, 0.3333, 0.4966], ["Si", 0.5, 0.6667, 0.4966], ["Si", 0.5, 0.1667, 0.4966], ["Si", 0.6667, 0.5, 0.4966], ["Si", 0.8333, 0.8333, 0.4966], ["Si", 0.6667, 1.0, 0.4966], ["Si", 0.8333, 0.3333, 0.4966], ["Si", 0.0, 0.6667, 0.4966], ["Si", 0.0, 0.1667, 0.4966], ["C", 0.1667, 0.6667, 0.4826], ["C", 0.3333, 0.0, 0.4826], ["C", 0.1667, 0.1667, 0.4826], ["C", 0.3333, 0.5, 0.4826], ["C", 0.5, 0.8333, 0.4826], ["C", 0.5, 0.3333, 0.4826], ["C", 0.6667, 0.6667, 0.4826], ["C", 0.8333, 0.0, 0.4826], ["C", 0.6667, 0.1667, 0.4826], ["C", 0.8333, 0.5, 0.4826], ["C", 0.0, 0.8333, 0.4826], ["C", 0.0, 0.3333, 0.4826], ["Si", 0.1667, 0.6667, 0.4407], ["Si", 0.3333, 0.0, 0.4407], ["Si", 0.1667, 0.1667, 0.4407], ["Si", 0.3333, 0.5, 0.4407], ["Si", 0.5, 0.8333, 0.4407], ["Si", 0.5, 0.3333, 0.4407], ["Si", 0.6667, 0.6667, 0.4407], ["Si", 0.8333, 0.0, 0.4407], ["Si", 0.6667, 0.1667, 0.4407], ["Si", 0.8333, 0.5, 0.4407], ["Si", 0.0, 0.8333, 0.4407], ["Si", 0.0, 0.3333, 0.4407], ["C", 1.0, 0.5, 0.4268], ["C", 0.1667, 0.8333, 0.4268], ["C", 0.0, 0.0, 0.4268], ["C", 0.1667, 0.3333, 0.4268], ["C", 0.3333, 0.6667, 0.4268], ["C", 0.3333, 0.1667, 0.4268], ["C", 0.5, 0.5, 0.4268], ["C", 0.6667, 0.8333, 0.4268], ["C", 0.5, 1.0, 0.4268], ["C", 0.6667, 0.3333, 0.4268], ["C", 0.8333, 0.6667, 0.4268], ["C", 0.8333, 0.1667, 0.4268], ["Si", 1.0, 0.5, 0.3848], ["Si", 0.1667, 0.8333, 0.3848], ["Si", 0.0, 0.0, 0.3848], ["Si", 0.1667, 0.3333, 0.3848], ["Si", 0.3333, 0.6667, 0.3848], ["Si", 0.3333, 0.1667, 0.3848], ["Si", 0.5, 0.5, 0.3848], ["Si", 0.6667, 0.8333, 0.3848], ["Si", 0.5, 1.0, 0.3848], ["Si", 0.6667, 0.3333, 0.3848], ["Si", 0.8333, 0.6667, 0.3848], ["Si", 0.8333, 0.1667, 0.3848], ["C", 0.1667, 0.6667, 0.3708], ["C", 0.3333, 0.0, 0.3708], ["C", 0.1667, 0.1667, 0.3708], ["C", 0.3333, 0.5, 0.3708], ["C", 0.5, 0.8333, 0.3708], ["C", 0.5, 0.3333, 0.3708], ["C", 0.6667, 0.6667, 0.3708], ["C", 0.8333, 0.0, 0.3708], ["C", 0.6667, 0.1667, 0.3708], ["C", 0.8333, 0.5, 0.3708], ["C", 0.0, 0.8333, 0.3708], ["C", 0.0, 0.3333, 0.3708], ["H", 0.1667, 0.6667, 0.347], ["H", 0.3333, 0.0, 0.347], ["H", 0.1667, 0.1667, 0.347], ["H", 0.3333, 0.5, 0.347], ["H", 0.5, 0.8333, 0.347], ["H", 0.5, 0.3333, 0.347], ["H", 0.6667, 0.6667, 0.347], ["H", 0.8333, 0.0, 0.347], ["H", 0.6667, 0.1667, 0.347], ["H", 0.8333, 0.5, 0.347], ["H", 0.0, 0.8333, 0.347], ["H", 0.0, 0.3333, 0.347], ["Si", 0.0032, 0.5005, 0.9995], ["Si", 0.1666, 0.8338, 0.0014], ["Si", 0.0005, 0.9994, 0.9999], ["Si", 0.1672, 0.3345, 0.9998], ["Si", 0.3322, 0.667, 0.0013], ["Si", 0.333, 0.1637, 0.9997], ["Si", 0.5018, 0.5018, 1.0], ["Si", 0.6675, 0.8347, 0.0005], ["Si", 0.4973, 0.9998, 0.9993], ["Si", 0.6692, 0.3347, 0.9984], ["Si", 0.8384, 0.6711, 0.9995], ["Si", 0.8394, 0.1711, 0.9982], ["C", 0.1669, 0.6671, 0.0145], ["C", 0.3332, 0.9996, 0.0149], ["C", 0.1675, 0.1677, 0.0133], ["C", 0.3343, 0.5005, 0.014], ["C", 0.4999, 0.8342, 0.014], ["C", 0.5012, 0.3338, 0.0126], ["C", 0.6689, 0.6678, 0.0138], ["C", 0.8342, 0.0021, 0.0131], ["C", 0.6686, 0.1671, 0.0122], ["C", 0.8352, 0.5009, 0.0129], ["C", 0.0019, 0.8352, 0.015], ["C", 0.0017, 0.3348, 0.0142], ["Si", 0.1665, 0.6666, 0.0562], ["Si", 0.3333, 1.0, 0.0561], ["Si", 0.1667, 0.1667, 0.0555], ["Si", 0.3334, 0.4999, 0.0559], ["Si", 0.4999, 0.8337, 0.0559], ["Si", 0.5004, 0.3334, 0.0553], ["Si", 0.6672, 0.6668, 0.0557], ["Si", 0.8335, 0.0006, 0.0554], ["Si", 0.6673, 0.1669, 0.055], ["Si", 0.8336, 0.5, 0.0552], ["Si", 0.0003, 0.8338, 0.0562], ["Si", 0.0, 0.3334, 0.0558], ["C", 0.1667, 0.5, 0.0697], ["C", 0.3333, 0.8333, 0.0697], ["C", 0.1667, 1.0, 0.0697], ["C", 0.3333, 0.3333, 0.0697], ["C", 0.5, 0.6667, 0.0697], ["C", 0.5, 0.1667, 0.0697], ["C", 0.6667, 0.5, 0.0697], ["C", 0.8333, 0.8333, 0.0697], ["C", 0.6667, 1.0, 0.0697], ["C", 0.8333, 0.3333, 0.0697], ["C", 0.0, 0.6667, 0.0697], ["C", 0.0, 0.1667, 0.0697], ["Si", 0.1667, 0.5, 0.1118], ["Si", 0.3333, 0.8333, 0.1118], ["Si", 0.1667, 1.0, 0.1118], ["Si", 0.3333, 0.3333, 0.1118], ["Si", 0.5, 0.6667, 0.1118], ["Si", 0.5, 0.1667, 0.1118], ["Si", 0.6667, 0.5, 0.1118], ["Si", 0.8333, 0.8333, 0.1118], ["Si", 0.6667, 1.0, 0.1118], ["Si", 0.8333, 0.3333, 0.1118], ["Si", 0.0, 0.6667, 0.1118], ["Si", 0.0, 0.1667, 0.1118], ["C", 0.1667, 0.6667, 0.1258], ["C", 0.3333, 0.0, 0.1258], ["C", 0.1667, 0.1667, 0.1258], ["C", 0.3333, 0.5, 0.1258], ["C", 0.5, 0.8333, 0.1258], ["C", 0.5, 0.3333, 0.1258], ["C", 0.6667, 0.6667, 0.1258], ["C", 0.8333, 0.0, 0.1258], ["C", 0.6667, 0.1667, 0.1258], ["C", 0.8333, 0.5, 0.1258], ["C", 0.0, 0.8333, 0.1258], ["C", 0.0, 0.3333, 0.1258], ["Si", 0.1667, 0.6667, 0.1677], ["Si", 0.3333, 0.0, 0.1677], ["Si", 0.1667, 0.1667, 0.1677], ["Si", 0.3333, 0.5, 0.1677], ["Si", 0.5, 0.8333, 0.1677], ["Si", 0.5, 0.3333, 0.1677], ["Si", 0.6667, 0.6667, 0.1677], ["Si", 0.8333, 0.0, 0.1677], ["Si", 0.6667, 0.1667, 0.1677], ["Si", 0.8333, 0.5, 0.1677], ["Si", 0.0, 0.8333, 0.1677], ["Si", 0.0, 0.3333, 0.1677], ["C", 1.0, 0.5, 0.1815], ["C", 0.1667, 0.8333, 0.1815], ["C", 0.0, 0.0, 0.1815], ["C", 0.1667, 0.3333, 0.1815], ["C", 0.3333, 0.6667, 0.1815], ["C", 0.3333, 0.1667, 0.1815], ["C", 0.5, 0.5, 0.1815], ["C", 0.6667, 0.8333, 0.1815], ["C", 0.5, 1.0, 0.1815], ["C", 0.6667, 0.3333, 0.1815], ["C", 0.8333, 0.6667, 0.1815], ["C", 0.8333, 0.1667, 0.1815], ["Si", 1.0, 0.5, 0.2236], ["Si", 0.1667, 0.8333, 0.2236], ["Si", 0.0, 0.0, 0.2236], ["Si", 0.1667, 0.3333, 0.2236], ["Si", 0.3333, 0.6667, 0.2236], ["Si", 0.3333, 0.1667, 0.2236], ["Si", 0.5, 0.5, 0.2236], ["Si", 0.6667, 0.8333, 0.2236], ["Si", 0.5, 1.0, 0.2236], ["Si", 0.6667, 0.3333, 0.2236], ["Si", 0.8333, 0.6667, 0.2236], ["Si", 0.8333, 0.1667, 0.2236], ["C", 0.1667, 0.6667, 0.2376], ["C", 0.3333, 0.0, 0.2376], ["C", 0.1667, 0.1667, 0.2376], ["C", 0.3333, 0.5, 0.2376], ["C", 0.5, 0.8333, 0.2376], ["C", 0.5, 0.3333, 0.2376], ["C", 0.6667, 0.6667, 0.2376], ["C", 0.8333, 0.0, 0.2376], ["C", 0.6667, 0.1667, 0.2376], ["C", 0.8333, 0.5, 0.2376], ["C", 0.0, 0.8333, 0.2376], ["C", 0.0, 0.3333, 0.2376], ["H", 0.1667, 0.6667, 0.2613], ["H", 0.3333, 0.0, 0.2613], ["H", 0.1667, 0.1667, 0.2613], ["H", 0.3333, 0.5, 0.2613], ["H", 0.5, 0.8333, 0.2613], ["H", 0.5, 0.3333, 0.2613], ["H", 0.6667, 0.6667, 0.2613], ["H", 0.8333, 0.0, 0.2613], ["H", 0.6667, 0.1667, 0.2613], ["H", 0.8333, 0.5, 0.2613], ["H", 0.0, 0.8333, 0.2613], ["H", 0.0, 0.3333, 0.2613], ["O", 0.7577, 0.282, 0.74], ["Ti", 0.124, 0.9866, 0.6715], ["Ti", 0.4978, 0.6719, 0.9465], ["O", 0.1296, 0.5066, 0.9122], ["Ti", 0.8457, 0.4765, 0.7502], ["Ta", 0.1346, 0.6034, 0.7894], ["O", 0.6491, 0.8235, 0.964], ["Ti", 0.463, 0.1415, 0.6686], ["O", 0.1637, 0.8274, 0.9645], ["O", 0.8493, 0.7915, 0.9077], ["O", 0.8897, 0.1055, 0.8609], ["Ti", 0.3244, 0.3507, 0.6722], ["O", 0.4989, 0.688, 0.907], ["O", 0.8667, 0.1904, 0.9621], ["O", 0.4888, 0.1615, 0.912], ["O", 0.862, 0.1867, 0.6451], ["O", 0.6846, 0.6736, 0.7938], ["O", 0.3066, 0.6951, 0.8609], ["O", 0.2929, 0.0055, 0.8031], ["O", 0.6486, 0.3436, 0.6457], ["Ti", 0.1479, 0.5711, 0.6753], ["O", 0.4995, 0.5182, 0.9634], ["O", 0.1105, 0.7361, 0.8159], ["O", 0.3024, 0.0311, 0.688], ["O", 0.2433, 0.5079, 0.7874], ["O", 0.1616, 0.1881, 0.6877], ["O", 0.1462, 0.8644, 0.6442], ["O", 0.7556, 0.2679, 0.8416], ["O", 0.498, 0.4901, 0.6443], ["Ta", 0.3393, 0.0115, 0.935], ["O", 0.4914, 0.3397, 0.6918], ["O", 0.5879, 0.974, 0.8735], ["Ta", 0.1187, 0.9175, 0.8268], ["O", 0.959, 0.8873, 0.6943], ["O", 0.8572, 0.6917, 0.964], ["O", 0.0086, 0.026, 0.6438], ["O", 0.5882, 0.1546, 0.6995], ["O", 0.4362, 0.1781, 0.7516], ["Ti", 0.7535, 0.1474, 0.8716], ["O", 0.0754, 0.475, 0.8286], ["Ti", 0.2312, 0.4018, 0.8212], ["O", 0.9928, 0.9267, 0.7983], ["O", 0.9644, 0.5354, 0.8693], ["O", 0.3068, 0.8222, 0.9187], ["O", 0.0495, 0.384, 0.6909], ["O", 0.6035, 0.8853, 0.7012], ["O", 0.995, 0.9869, 0.9639], ["O", 0.7736, 0.488, 0.7034], ["O", 0.4759, 0.9949, 0.9636], ["O", 0.8562, 0.0854, 0.7029], ["Ti", 0.3626, 0.9883, 0.7664], ["O", 0.2898, 0.7711, 0.7706], ["O", 0.9694, 0.7896, 0.855], ["Ti", 0.1445, 0.5322, 0.8703], ["O", 0.9152, 0.6947, 0.7528], ["O", 0.425, 0.4388, 0.8232], ["Ti", 0.0225, 0.3088, 0.9366], ["O", 0.1616, 0.0634, 0.8568], ["Ti", 0.8672, 0.4536, 0.833], ["Ti", 0.4864, 0.7187, 0.6783], ["O", 0.0733, 0.6618, 0.696], ["Ta", 0.8479, 0.7945, 0.7724], ["O", 0.3288, 0.6716, 0.6462], ["Ta", 0.8713, 0.6516, 0.8856], ["Ti", 0.496, 0.7781, 0.8736], ["O", 0.3598, 0.5141, 0.6889], ["O", 0.3324, 0.6651, 0.9639], ["Ti", 0.5774, 0.3, 0.7289], ["O", 0.545, 0.0006, 0.752], ["O", 0.6739, 0.3383, 0.962], ["Ti", 0.1571, 0.6658, 0.9361], ["O", 0.5908, 0.7166, 0.8495], ["O", 0.2037, 0.3943, 0.8646], ["O", 0.1093, 0.22, 0.8217], ["O", 0.0243, 0.506, 0.9633], ["O", 0.6515, 0.6751, 0.6911], ["O", 0.8139, 0.6459, 0.6444], ["O", 0.6645, 0.4508, 0.7548], ["Ti", 0.2009, 0.7383, 0.7274], ["O", 0.3311, 0.1437, 0.964], ["Ti", 0.6042, 0.5781, 0.829], ["Ti", 0.7894, 0.8794, 0.7031], ["O", 0.7449, 0.5346, 0.8438], ["Ti", 0.9834, 0.847, 0.9383], ["Ti", 0.6676, 0.0733, 0.7225], ["O", 0.1617, 0.9747, 0.9189], ["Ti", 0.667, 0.3132, 0.9221], ["O", 0.1622, 0.3365, 0.9634], ["O", 0.0241, 0.5214, 0.6435], ["O", 0.3263, 0.7203, 0.7017], ["O", 0.3328, 0.1838, 0.643], ["O", 0.6263, 0.8137, 0.6458], ["O", 0.7888, 0.8794, 0.744], ["Ta", 0.6793, 0.5191, 0.6734], ["O", 0.8996, 0.4836, 0.7916], ["O", 0.0116, 0.6855, 0.9162], ["O", 0.1757, 0.3403, 0.6436], ["O", 0.0534, 0.2144, 0.9074], ["Ti", 0.0845, 0.1805, 0.8662], ["O", 0.7076, 0.4767, 0.9025], ["O", 0.795, 0.258, 0.9059], ["Ti", 0.9965, 0.2135, 0.6748], ["O", 0.0643, 0.5609, 0.7485], ["O", 0.4882, 0.02, 0.644], ["O", 0.2239, 0.9136, 0.7382]]}, "structure_after_r2scan": {"lattice_angstrom": [[9.228, 5.328, 0.0], [-9.228, 5.328, 0.0], [0.0, 0.0, 45.047]], "sites_fractional": [["Si", 0.0022, 0.5029, 0.6079], ["Si", 0.1618, 0.8382, 0.6087], ["Si", 0.9971, 0.0027, 0.6081], ["Si", 0.1668, 0.3345, 0.6072], ["Si", 0.3311, 0.6682, 0.6093], ["Si", 0.3314, 0.1694, 0.6064], ["Si", 0.4989, 0.4984, 0.6078], ["Si", 0.658, 0.8294, 0.6099], ["Si", 0.4968, 0.0019, 0.6078], ["Si", 0.6642, 0.3341, 0.6087], ["Si", 0.83, 0.6645, 0.6082], ["Si", 0.836, 0.1694, 0.6092], ["C", 0.167, 0.6719, 0.595], ["C", 0.3306, 0.0015, 0.594], ["C", 0.1644, 0.1674, 0.5935], ["C", 0.3336, 0.5025, 0.5947], ["C", 0.4963, 0.8343, 0.5949], ["C", 0.4995, 0.3339, 0.5935], ["C", 0.6645, 0.6667, 0.5949], ["C", 0.8277, 0.9981, 0.5956], ["C", 0.6674, 0.1684, 0.5955], ["C", 0.8326, 0.4992, 0.5948], ["C", 0.9945, 0.8336, 0.5946], ["C", 0.0006, 0.3352, 0.5942], ["Si", 0.1672, 0.6681, 0.5528], ["Si", 0.3326, 0.9998, 0.5523], ["Si", 0.1662, 0.1666, 0.552], ["Si", 0.3335, 0.5006, 0.5526], ["Si", 0.4992, 0.8333, 0.5528], ["Si", 0.5001, 0.3335, 0.5521], ["Si", 0.6664, 0.6669, 0.5527], ["Si", 0.8318, 0.9991, 0.5531], ["Si", 0.6672, 0.1672, 0.5529], ["Si", 0.833, 0.4994, 0.5527], ["Si", 0.9987, 0.8331, 0.5526], ["Si", 0.0, 0.3335, 0.5524], ["C", 0.1667, 0.5, 0.5386], ["C", 0.3333, 0.8333, 0.5386], ["C", 0.1667, 1.0, 0.5386], ["C", 0.3333, 0.3333, 0.5386], ["C", 0.5, 0.6667, 0.5386], ["C", 0.5, 0.1667, 0.5386], ["C", 0.6667, 0.5, 0.5386], ["C", 0.8333, 0.8333, 0.5386], ["C", 0.6667, 1.0, 0.5386], ["C", 0.8333, 0.3333, 0.5386], ["C", 0.0, 0.6667, 0.5386], ["C", 0.0, 0.1667, 0.5386], ["Si", 0.1667, 0.5, 0.4966], ["Si", 0.3333, 0.8333, 0.4966], ["Si", 0.1667, 1.0, 0.4966], ["Si", 0.3333, 0.3333, 0.4966], ["Si", 0.5, 0.6667, 0.4966], ["Si", 0.5, 0.1667, 0.4966], ["Si", 0.6667, 0.5, 0.4966], ["Si", 0.8333, 0.8333, 0.4966], ["Si", 0.6667, 1.0, 0.4966], ["Si", 0.8333, 0.3333, 0.4966], ["Si", 0.0, 0.6667, 0.4966], ["Si", 0.0, 0.1667, 0.4966], ["C", 0.1667, 0.6667, 0.4826], ["C", 0.3333, 0.0, 0.4826], ["C", 0.1667, 0.1667, 0.4826], ["C", 0.3333, 0.5, 0.4826], ["C", 0.5, 0.8333, 0.4826], ["C", 0.5, 0.3333, 0.4826], ["C", 0.6667, 0.6667, 0.4826], ["C", 0.8333, 0.0, 0.4826], ["C", 0.6667, 0.1667, 0.4826], ["C", 0.8333, 0.5, 0.4826], ["C", 0.0, 0.8333, 0.4826], ["C", 0.0, 0.3333, 0.4826], ["Si", 0.1667, 0.6667, 0.4407], ["Si", 0.3333, 0.0, 0.4407], ["Si", 0.1667, 0.1667, 0.4407], ["Si", 0.3333, 0.5, 0.4407], ["Si", 0.5, 0.8333, 0.4407], ["Si", 0.5, 0.3333, 0.4407], ["Si", 0.6667, 0.6667, 0.4407], ["Si", 0.8333, 0.0, 0.4407], ["Si", 0.6667, 0.1667, 0.4407], ["Si", 0.8333, 0.5, 0.4407], ["Si", 0.0, 0.8333, 0.4407], ["Si", 0.0, 0.3333, 0.4407], ["C", 1.0, 0.5, 0.4268], ["C", 0.1667, 0.8333, 0.4268], ["C", 0.0, 0.0, 0.4268], ["C", 0.1667, 0.3333, 0.4268], ["C", 0.3333, 0.6667, 0.4268], ["C", 0.3333, 0.1667, 0.4268], ["C", 0.5, 0.5, 0.4268], ["C", 0.6667, 0.8333, 0.4268], ["C", 0.5, 1.0, 0.4268], ["C", 0.6667, 0.3333, 0.4268], ["C", 0.8333, 0.6667, 0.4268], ["C", 0.8333, 0.1667, 0.4268], ["Si", 1.0, 0.5, 0.3848], ["Si", 0.1667, 0.8333, 0.3848], ["Si", 0.0, 0.0, 0.3848], ["Si", 0.1667, 0.3333, 0.3848], ["Si", 0.3333, 0.6667, 0.3848], ["Si", 0.3333, 0.1667, 0.3848], ["Si", 0.5, 0.5, 0.3848], ["Si", 0.6667, 0.8333, 0.3848], ["Si", 0.5, 1.0, 0.3848], ["Si", 0.6667, 0.3333, 0.3848], ["Si", 0.8333, 0.6667, 0.3848], ["Si", 0.8333, 0.1667, 0.3848], ["C", 0.1667, 0.6667, 0.3708], ["C", 0.3333, 0.0, 0.3708], ["C", 0.1667, 0.1667, 0.3708], ["C", 0.3333, 0.5, 0.3708], ["C", 0.5, 0.8333, 0.3708], ["C", 0.5, 0.3333, 0.3708], ["C", 0.6667, 0.6667, 0.3708], ["C", 0.8333, 0.0, 0.3708], ["C", 0.6667, 0.1667, 0.3708], ["C", 0.8333, 0.5, 0.3708], ["C", 0.0, 0.8333, 0.3708], ["C", 0.0, 0.3333, 0.3708], ["H", 0.1667, 0.6667, 0.347], ["H", 0.3333, 0.0, 0.347], ["H", 0.1667, 0.1667, 0.347], ["H", 0.3333, 0.5, 0.347], ["H", 0.5, 0.8333, 0.347], ["H", 0.5, 0.3333, 0.347], ["H", 0.6667, 0.6667, 0.347], ["H", 0.8333, 0.0, 0.347], ["H", 0.6667, 0.1667, 0.347], ["H", 0.8333, 0.5, 0.347], ["H", 0.0, 0.8333, 0.347], ["H", 0.0, 0.3333, 0.347], ["Si", 0.0034, 0.498, 0.9998], ["Si", 0.1667, 0.8312, 0.0016], ["Si", 0.0001, 0.9962, 0.9998], ["Si", 0.1677, 0.3319, 0.0004], ["Si", 0.3327, 0.6648, 0.0017], ["Si", 0.3329, 0.1612, 0.9996], ["Si", 0.5017, 0.4998, 0.0004], ["Si", 0.667, 0.8323, 0.0008], ["Si", 0.4974, 0.9974, 0.9997], ["Si", 0.6693, 0.3319, 0.9985], ["Si", 0.8382, 0.668, 0.9997], ["Si", 0.8398, 0.1688, 0.9985], ["C", 0.1672, 0.6651, 0.0145], ["C", 0.3332, 0.9976, 0.0149], ["C", 0.1674, 0.1649, 0.0132], ["C", 0.3343, 0.4984, 0.0142], ["C", 0.5001, 0.8323, 0.0142], ["C", 0.5012, 0.3316, 0.0124], ["C", 0.6693, 0.6659, 0.0139], ["C", 0.8343, 0.9997, 0.013], ["C", 0.6689, 0.165, 0.0122], ["C", 0.8351, 0.4984, 0.0128], ["C", 0.0019, 0.8328, 0.015], ["C", 0.0022, 0.3327, 0.0144], ["Si", 0.1666, 0.6662, 0.0562], ["Si", 0.3331, 0.9995, 0.0562], ["Si", 0.1666, 0.166, 0.0555], ["Si", 0.3332, 0.4995, 0.0561], ["Si", 0.4999, 0.8334, 0.056], ["Si", 0.5003, 0.333, 0.0553], ["Si", 0.6673, 0.6665, 0.0558], ["Si", 0.8334, 0.0001, 0.0555], ["Si", 0.6673, 0.1664, 0.055], ["Si", 0.8335, 0.4994, 0.0553], ["Si", 0.0003, 0.8334, 0.0562], ["Si", 0.0, 0.3331, 0.0559], ["C", 0.1667, 0.5, 0.0697], ["C", 0.3333, 0.8333, 0.0697], ["C", 0.1667, 1.0, 0.0697], ["C", 0.3333, 0.3333, 0.0697], ["C", 0.5, 0.6667, 0.0697], ["C", 0.5, 0.1667, 0.0697], ["C", 0.6667, 0.5, 0.0697], ["C", 0.8333, 0.8333, 0.0697], ["C", 0.6667, 1.0, 0.0697], ["C", 0.8333, 0.3333, 0.0697], ["C", 0.0, 0.6667, 0.0697], ["C", 0.0, 0.1667, 0.0697], ["Si", 0.1667, 0.5, 0.1118], ["Si", 0.3333, 0.8333, 0.1118], ["Si", 0.1667, 1.0, 0.1118], ["Si", 0.3333, 0.3333, 0.1118], ["Si", 0.5, 0.6667, 0.1118], ["Si", 0.5, 0.1667, 0.1118], ["Si", 0.6667, 0.5, 0.1118], ["Si", 0.8333, 0.8333, 0.1118], ["Si", 0.6667, 1.0, 0.1118], ["Si", 0.8333, 0.3333, 0.1118], ["Si", 0.0, 0.6667, 0.1118], ["Si", 0.0, 0.1667, 0.1118], ["C", 0.1667, 0.6667, 0.1258], ["C", 0.3333, 0.0, 0.1258], ["C", 0.1667, 0.1667, 0.1258], ["C", 0.3333, 0.5, 0.1258], ["C", 0.5, 0.8333, 0.1258], ["C", 0.5, 0.3333, 0.1258], ["C", 0.6667, 0.6667, 0.1258], ["C", 0.8333, 0.0, 0.1258], ["C", 0.6667, 0.1667, 0.1258], ["C", 0.8333, 0.5, 0.1258], ["C", 0.0, 0.8333, 0.1258], ["C", 0.0, 0.3333, 0.1258], ["Si", 0.1667, 0.6667, 0.1677], ["Si", 0.3333, 0.0, 0.1677], ["Si", 0.1667, 0.1667, 0.1677], ["Si", 0.3333, 0.5, 0.1677], ["Si", 0.5, 0.8333, 0.1677], ["Si", 0.5, 0.3333, 0.1677], ["Si", 0.6667, 0.6667, 0.1677], ["Si", 0.8333, 0.0, 0.1677], ["Si", 0.6667, 0.1667, 0.1677], ["Si", 0.8333, 0.5, 0.1677], ["Si", 0.0, 0.8333, 0.1677], ["Si", 0.0, 0.3333, 0.1677], ["C", 1.0, 0.5, 0.1815], ["C", 0.1667, 0.8333, 0.1815], ["C", 0.0, 0.0, 0.1815], ["C", 0.1667, 0.3333, 0.1815], ["C", 0.3333, 0.6667, 0.1815], ["C", 0.3333, 0.1667, 0.1815], ["C", 0.5, 0.5, 0.1815], ["C", 0.6667, 0.8333, 0.1815], ["C", 0.5, 1.0, 0.1815], ["C", 0.6667, 0.3333, 0.1815], ["C", 0.8333, 0.6667, 0.1815], ["C", 0.8333, 0.1667, 0.1815], ["Si", 1.0, 0.5, 0.2236], ["Si", 0.1667, 0.8333, 0.2236], ["Si", 0.0, 0.0, 0.2236], ["Si", 0.1667, 0.3333, 0.2236], ["Si", 0.3333, 0.6667, 0.2236], ["Si", 0.3333, 0.1667, 0.2236], ["Si", 0.5, 0.5, 0.2236], ["Si", 0.6667, 0.8333, 0.2236], ["Si", 0.5, 1.0, 0.2236], ["Si", 0.6667, 0.3333, 0.2236], ["Si", 0.8333, 0.6667, 0.2236], ["Si", 0.8333, 0.1667, 0.2236], ["C", 0.1667, 0.6667, 0.2376], ["C", 0.3333, 0.0, 0.2376], ["C", 0.1667, 0.1667, 0.2376], ["C", 0.3333, 0.5, 0.2376], ["C", 0.5, 0.8333, 0.2376], ["C", 0.5, 0.3333, 0.2376], ["C", 0.6667, 0.6667, 0.2376], ["C", 0.8333, 0.0, 0.2376], ["C", 0.6667, 0.1667, 0.2376], ["C", 0.8333, 0.5, 0.2376], ["C", 0.0, 0.8333, 0.2376], ["C", 0.0, 0.3333, 0.2376], ["H", 0.1667, 0.6667, 0.2613], ["H", 0.3333, 0.0, 0.2613], ["H", 0.1667, 0.1667, 0.2613], ["H", 0.3333, 0.5, 0.2613], ["H", 0.5, 0.8333, 0.2613], ["H", 0.5, 0.3333, 0.2613], ["H", 0.6667, 0.6667, 0.2613], ["H", 0.8333, 0.0, 0.2613], ["H", 0.6667, 0.1667, 0.2613], ["H", 0.8333, 0.5, 0.2613], ["H", 0.0, 0.8333, 0.2613], ["H", 0.0, 0.3333, 0.2613], ["O", 0.7656, 0.2667, 0.739], ["Ti", 0.1242, 0.9784, 0.6713], ["Ti", 0.4982, 0.6684, 0.9466], ["O", 0.1371, 0.4975, 0.9129], ["Ti", 0.8529, 0.4573, 0.7503], ["Ta", 0.1425, 0.5873, 0.7896], ["O", 0.6471, 0.8197, 0.9641], ["Ti", 0.4627, 0.1343, 0.6686], ["O", 0.1635, 0.8224, 0.9645], ["O", 0.8524, 0.778, 0.9073], ["O", 0.8971, 0.0875, 0.8618], ["Ti", 0.323, 0.3406, 0.6719], ["O", 0.5018, 0.6766, 0.9068], ["O", 0.8693, 0.1872, 0.9624], ["O", 0.4918, 0.1529, 0.9118], ["O", 0.8606, 0.1807, 0.6452], ["O", 0.6881, 0.6499, 0.7932], ["O", 0.3178, 0.6768, 0.8604], ["O", 0.2968, 0.988, 0.8031], ["O", 0.6483, 0.3363, 0.6456], ["Ti", 0.1464, 0.5586, 0.6748], ["O", 0.4988, 0.5164, 0.9637], ["O", 0.1174, 0.7178, 0.8164], ["O", 0.3019, 0.0237, 0.6883], ["O", 0.2534, 0.495, 0.7889], ["O", 0.1618, 0.1791, 0.6879], ["O", 0.1462, 0.8578, 0.6443], ["O", 0.7662, 0.2501, 0.8422], ["O", 0.4989, 0.4853, 0.6446], ["Ta", 0.3408, 0.0062, 0.9354], ["O", 0.4912, 0.3291, 0.6919], ["O", 0.5951, 0.9562, 0.8731], ["Ta", 0.1223, 0.8997, 0.8268], ["O", 0.9613, 0.8747, 0.6945], ["O", 0.8573, 0.685, 0.9641], ["O", 0.0071, 0.0214, 0.6444], ["O", 0.5861, 0.1415, 0.6997], ["O", 0.4423, 0.1664, 0.7516], ["Ti", 0.7607, 0.1298, 0.8723], ["O", 0.0824, 0.4571, 0.8295], ["Ti", 0.2361, 0.3838, 0.8224], ["O", 0.994, 0.9049, 0.7986], ["O", 0.9727, 0.5212, 0.8698], ["O", 0.309, 0.8165, 0.9192], ["O", 0.0502, 0.3726, 0.6908], ["O", 0.6037, 0.8721, 0.7014], ["O", 0.9939, 0.9794, 0.9637], ["O", 0.7706, 0.4748, 0.7031], ["O", 0.4755, 0.9897, 0.9639], ["O", 0.8566, 0.0719, 0.7025], ["Ti", 0.3691, 0.9736, 0.7662], ["O", 0.295, 0.757, 0.7709], ["O", 0.9729, 0.7699, 0.8545], ["Ti", 0.1526, 0.5177, 0.8708], ["O", 0.9218, 0.6763, 0.7531], ["O", 0.4296, 0.4182, 0.825], ["Ti", 0.0261, 0.3003, 0.9372], ["O", 0.1642, 0.0441, 0.8573], ["Ti", 0.8763, 0.4363, 0.8334], ["Ti", 0.4898, 0.7083, 0.6775], ["O", 0.0721, 0.6473, 0.6967], ["Ta", 0.8508, 0.7747, 0.772], ["O", 0.3279, 0.6634, 0.6464], ["Ta", 0.8764, 0.6378, 0.8862], ["Ti", 0.5084, 0.7603, 0.8722], ["O", 0.3604, 0.5043, 0.6889], ["O", 0.3329, 0.6613, 0.9642], ["Ti", 0.5803, 0.2882, 0.7286], ["O", 0.552, 0.9887, 0.7522], ["O", 0.6751, 0.3309, 0.9619], ["Ti", 0.1622, 0.6585, 0.9368], ["O", 0.6085, 0.697, 0.8501], ["O", 0.2075, 0.3757, 0.8658], ["O", 0.1162, 0.2027, 0.8224], ["O", 0.0259, 0.5015, 0.9636], ["O", 0.6519, 0.6644, 0.6911], ["O", 0.8142, 0.6402, 0.6446], ["O", 0.6732, 0.432, 0.7561], ["Ti", 0.2026, 0.7226, 0.7274], ["O", 0.3313, 0.139, 0.9639], ["Ti", 0.6113, 0.5556, 0.8286], ["Ti", 0.7918, 0.8657, 0.7033], ["O", 0.751, 0.5123, 0.8434], ["Ti", 0.9851, 0.8385, 0.9388], ["Ti", 0.6698, 0.0601, 0.7217], ["O", 0.1624, 0.9668, 0.9191], ["Ti", 0.671, 0.2994, 0.9224], ["O", 0.1655, 0.3336, 0.9637], ["O", 0.0217, 0.5137, 0.6437], ["O", 0.3262, 0.707, 0.7021], ["O", 0.333, 0.1783, 0.6433], ["O", 0.6257, 0.8066, 0.6457], ["O", 0.7927, 0.8634, 0.744], ["Ta", 0.6793, 0.5078, 0.6726], ["O", 0.9081, 0.4623, 0.7918], ["O", 0.0148, 0.6742, 0.9166], ["O", 0.1753, 0.3338, 0.6438], ["O", 0.0578, 0.2017, 0.9085], ["Ti", 0.0904, 0.1627, 0.8681], ["O", 0.713, 0.4617, 0.9022], ["O", 0.7976, 0.2407, 0.9063], ["Ti", 0.995, 0.2017, 0.6739], ["O", 0.0721, 0.543, 0.7488], ["O", 0.487, 0.0136, 0.644], ["O", 0.2313, 0.9014, 0.7383]]}, "definitions": "The barrier for holes is the channel's valence edge less the insulator's, and that for electrons is the insulator's conduction edge less the channel's. By our own rule, the glass's valence edge passes over one filled level for every 20 anions, which in oxides usually puts it 0.2 to 0.7 eV under the highest, and with nitrogen can put it further. Its conduction edge passes over up to as many empty levels that are spread over fewer than ten atoms.", "run_times": ["r²SCAN and HSE06 on the channel's crystal (8 atoms): 8 s on 16 vCPUs (Intel Xeon).", "melt, quench and vibrations of the glass with PET-MAD, 6 runs (93 atoms): 1,829 to 2,070 s each on 4 vCPUs (AMD EPYC).", "r²SCAN relaxation of the glass in the DFT code, 6 runs (93 atoms): 192 to 493 s each on 16 vCPUs (AMD EPYC, Intel Xeon).", "levels of the glass in the DFT code, once with HSE06 and twice with dielectric-dependent PBE0, 6 runs (93 atoms): 245 to 669 s each on 16 vCPUs (AMD EPYC, Intel Xeon).", "melt and quench of the insulator on the channel with PET-MAD, 10 runs (273 atoms): 1,350 to 2,821 s each on 16 vCPUs (AMD EPYC).", "r²SCAN relaxation of the stack in the DFT code, 10 runs (369 atoms): 240 to 764 s each on 16 vCPUs (Intel Xeon)."]}